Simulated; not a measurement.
{"formula": "C2H6Ag2N12", "space_group": "C2/c", "property": "orbital make-up of the electronic states", "method": {"name": "r²SCAN+rVV10, with Löwdin's projections of the states", "program": "our DFT code", "known_error": "In our tests on 61 crystals, our DFT code and VASP agreed within 0.05 eV on a centre and 1 point on a share nine times in ten, but another choice of orbitals often changes a share by 10 to 60% of itself, and typically moves a centre by 0.1 eV, or by 0.3 for an early metal's d and 0.7 for a metal's p."}, "notes": ["Our DFT code projects the states on free atoms' orbitals, made orthogonal by Löwdin's method, and our own script averages over energy, so counts and shares are approximate.", "A shell's centre is the mean energy of the middle 80% of its filled states, over all its element's atoms, and its marks are the means around their 10% and 90% points. Its count includes its share of the bonds, so a formally empty shell has one too.", "Energies are from the valence-band top, and states are counted down to −12 eV. A shell may have gaps between its marks, so its centre is a mean and needn't be a level. Weight in a distant band can pull a mark far out, and the centre too.", "The shares of the highest filled and the lowest empty state are means over any states that are degenerate with them. Those within 0.3 eV can differ, since a flatter band nearby can outweigh that state.", "The rest of the states lies in shells that aren't named, such as most elements' outer s, or in no orbital, as between the atoms. Most metals' empty p shells aren't projected on, so their neighbours' counts and shares take in part of that weight."], "caution": "Some of these results are doubtful; see the notes after them.", "values": {"filled_shells": {"Ag 4d": {"electrons_per_atom": 9.8, "centre_eV": -2.59, "lower_mark_eV": -4.5, "upper_mark_eV": -1.2}, "C 2p": {"electrons_per_atom": 1.7, "centre_eV": -5.86, "lower_mark_eV": -10.0, "upper_mark_eV": -2.0}, "N 2p": {"electrons_per_atom": 3.3, "centre_eV": -5.34, "lower_mark_eV": -9.3, "upper_mark_eV": -2.0}, "H 1s": {"electrons_per_atom": 0.5, "centre_eV": -7.5, "lower_mark_eV": -8.0, "upper_mark_eV": -6.1}}, "shares_within_0.3_eV_of_the_valence_band_top_percent": {"N 2p": 46, "Ag 4d": 40, "C 2p": 1, "the rest": 12}, "shares_within_0.3_eV_of_the_conduction_band_bottom_percent": {"N 2p": 87, "Ag 4d": 9, "C 2p": 1, "the rest": 3}, "shares_of_the_highest_filled_state_percent": {"N 2p": 50, "Ag 4d": 37, "C 2p": 2, "the rest": 12}, "shares_of_the_lowest_empty_state_percent": {"N 2p": 84, "Ag 4d": 12, "C 2p": 1, "the rest": 3}}, "structure": {"cell": {"a": 18.107, "b": 3.418, "c": 14.338, "beta": 91.15}, "sites": [["Ag", "8f", 0.1671, 0.0783, 0.3429], ["C", "8f", 0.1783, 0.4224, 0.5662], ["N", "8f", 0.0555, 0.1443, 0.8781], ["N", "8f", 0.0904, 0.4069, 0.1516], ["N", "8f", 0.1047, 0.4598, 0.567], ["N", "8f", 0.1534, 0.3577, 0.1991], ["N", "8f", 0.2097, 0.4609, 0.1471], ["N", "8f", 0.2166, 0.3003, 0.4899], ["H", "8f", 0.0139, 0.0561, 0.3804], ["H", "8f", 0.0376, 0.3469, 0.831], ["H", "8f", 0.0581, 0.28, 0.9414]], "relaxed_in": "r²SCAN+rVV10", "starting_structure": "a measured one from the Crystallography Open Database"}, "ground_state": {"method": "r²SCAN+rVV10", "program": "our DFT code", "energy_above_hull_meV_per_atom": 296, "magnetic_order": "none"}, "notes_on_the_results": {"notes": ["What a shell has below the lowest energy that is counted, as in the 2s bands of N, O and F, is left out, so its count can be short. That limit may run through a band here, so the marks and centres of C 2p may depend on it.", "The remaining notes are on the crystal's structure and ground state.", "Its volume ends 8% smaller than in the measured structure from which it began. The calculation leaves out thermal and zero-point expansion.", "At its size, the gap in r²SCAN+rVV10 is typically 20 to 40% too narrow, by our tests, and can be under half the real one."]}, "run_times": {"this_property": ["Our DFT code, r²SCAN+rVV10 single point with density of states (44 atoms, 243 k-points, 1,156-point k-mesh for the density of states): 2.8 min on 16 vCPUs (AMD EPYC)."]}}